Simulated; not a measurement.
{"material": "amorphous SiO₂/largely crystalline HfO₂ with an oxide layer of 75% Ti and 25% Y", "family": "dipole layers between amorphous silica and largely crystalline hafnia", "design": {"dopant": "Ti", "codopant": "Y", "share": 25}, "added_cations_1e14_per_cm2": {"Ti": 5.44, "Y": 1.81}, "method": "Learned potentials made this structure. NEP89 quenched the two films, and PET-MAD relaxed them, and then, with every mass set to 25 u, melted the middle of the stack at 5000 K, held it at 3200 K for 4.5 ps, cooled it to 1400 K in 9 ps and then to 100 K, and relaxed it. r²SCAN at 500 eV (PAW, Γ point, dipole correction) then relaxed it for up to 12 steps, towards 0.12 eV/Å. Atoms tagged 0 stayed where the potentials put them, and those tagged 2 moved as one body. The undoped stacks' and crystalline oxides' values were calculated beforehand in the DFT code, with the same PAW files. A threshold shift is the vacuum step of a blank, which is the same stack with a layer of HfO₂, less this stack's.", "check_against_measurements": "This method missed its check: for six elements, differences between mean shifts were 0.32 V off, where 0.25 was allowed and predicting no change gives 0.44. That supports a large change's direction, and not its size. The other quantities are unchecked. Measured with Ti alone, in other stacks: about +0.25 V for 1 nm of its oxide (Maeng et al., Applied Physics Letters 96, 082905, 2010). Measured with Y alone, in other stacks: −0.14 V for 0.1 nm of its oxide, and −0.22 V for 0.7 nm (Zheng et al., IEEE Transactions on Electron Devices, 2022).", "limits": "There is no silicon channel, gate metal or fixed charge, and the layer was put at the interface by hand. The potentials have no explicit long-range electrostatics. PET-MAD's energies favour large dipoles more than r²SCAN's do, so it probably exaggerates differences between layers. The slab's free faces can set its gap. The melt's height is fixed by an assumed volume for each oxide, which the added thickness mostly repeats.", "note": "This is one small glass. Its step scatters from glass to glass by 0.6 to 1.2 V, depending on the layer, so only the mean of many is a prediction. A state's shares are as the DFT code divides it among the atoms, and another division would give other shares.", "zero_of_the_shifts": "The blank only adds HfO₂ to HfO₂, which should shift nothing, yet its vacuum step lies 0.26 ± 0.05 V from that of the stack with no layer, for an unknown cause. So the zero of these shifts is unsure by about that much, and those from the blank were mostly more negative than the measured ones. This layer's mean shift is negative from the blank and positive from the stack with no layer, so the calculation doesn't show which way it moves a threshold.", "threshold_shift_of_all_cells_V": {"mean": -0.105, "standard_error": 0.063, "cells": 127, "mean_from_the_stack_with_no_layer": 0.158}, "r2SCAN": {"vacuum_step_hafnia_less_silica_eV": -1.576, "slab_gap_eV": 3.076, "highest_filled_state_shares": {"O": 0.95, "Si": 0.0, "Hf": 0.04, "Y": 0.0, "Ti": 0.01}, "lowest_empty_state_shares": {"O": 0.19, "Si": 0.01, "Hf": 0.02, "Y": 0.0, "Ti": 0.77}, "threshold_shift_V": -0.101, "largest_force_left_eV_per_angstrom": 0.117, "dopants": {"Ti": {"effective_coordination_number": 4.56, "oxygen_bond_angstrom": 1.865, "share_of_its_oxygens_on_Si": 0.19, "share_of_its_oxygens_on_Hf": 0.81}, "Y": {"effective_coordination_number": 5.31, "oxygen_bond_angstrom": 2.305, "share_of_its_oxygens_on_Si": 0.42, "share_of_its_oxygens_on_Hf": 0.58}}, "Si_O_Si_bridges": 44, "oxygens_on_one_Si": 9, "O_O_bonds": 0}, "structure_from_the_learned_potentials": {"cell_angstrom": [10.5, 10.5, 29.0], "elements": "O O O O Si O O Si Si Si O O Si O O O O Si Si O O O O O Si Si O Si O O O O O Si Si Si O Si Si Si Si O O O O O O Si O O O O O O O O O O Si Si Si O O Si O O Si O O O Si O O O Hf O O Hf O O O Hf O O Hf O Hf Hf O O O O Hf Hf Hf O O O Hf Hf O O O O O O O Hf Hf Hf Hf O O Hf Hf O O O O Hf O O Hf Hf O Hf O Hf O O O Hf O O O O O O Hf O O O O O O Y Ti Ti O O O Ti O O O O O O Ti O O O Ti O O Y Ti", "tags": "01001011111001110110111010011010100000000111001001101010000100000110111021211212122221222112111221122222221111111222111112112112121212122222121111111111111111111111111", "positions_angstrom": [[6.782, 2.084, 7.48], [7.899, 0.435, 14.002], [2.41, 1.189, 8.278], [6.141, 0.869, 5.241], [0.118, 6.7, 11.738], [6.708, 7.78, 6.509], [6.253, 10.422, 16.719], [6.114, 1.588, 11.439], [10.166, 4.803, 9.713], [5.481, 6.974, 11.001], [2.965, 4.164, 12.847], [4.824, 8.987, 5.362], [7.979, 6.825, 6.927], [5.113, 2.781, 11.974], [4.963, 6.116, 9.652], [0.697, 5.594, 10.691], [10.348, 5.186, 8.163], [2.422, 0.425, 9.717], [8.446, 7.022, 9.836], [9.706, 1.882, 7.883], [1.451, 1.25, 10.713], [7.008, 7.28, 10.464], [8.677, 5.399, 9.983], [5.014, 4.557, 7.678], [4.449, 9.71, 11.56], [10.426, 5.354, 6.547], [1.465, 5.712, 6.095], [10.487, 1.873, 10.946], [2.05, 9.39, 9.355], [2.702, 5.34, 8.373], [10.312, 3.273, 10.177], [10.083, 3.88, 5.991], [7.522, 2.142, 12.06], [9.359, 0.531, 8.717], [7.016, 2.098, 5.868], [4.957, 0.007, 5.969], [5.346, 5.989, 5.419], [6.513, 0.741, 8.338], [1.21, 9.049, 8.001], [5.143, 7.518, 6.029], [9.977, 2.309, 6.337], [9.649, 7.662, 10.792], [5.705, 0.143, 12.093], [10.2, 1.92, 12.538], [9.336, 6.486, 6.052], [7.905, 10.429, 8.356], [3.772, 0.318, 10.566], [2.366, 6.455, 7.246], [0.948, 1.643, 6.002], [4.601, 8.353, 10.712], [6.192, 1.33, 9.831], [7.331, 5.355, 7.116], [7.273, 6.002, 14.183], [8.602, 1.874, 5.528], [3.76, 3.852, 10.17], [1.222, 7.476, 7.791], [6.362, 3.542, 5.468], [3.753, 7.246, 6.892], [2.174, 0.802, 6.682], [6.254, 7.259, 14.088], [5.979, 4.816, 6.397], [10.334, 9.829, 8.276], [5.356, 10.391, 7.567], [4.13, 4.898, 8.994], [1.809, 9.721, 6.654], [3.287, 4.834, 15.561], [4.181, 4.081, 11.724], [3.577, 0.885, 5.861], [9.425, 0.844, 10.284], [4.749, 5.617, 12.011], [8.763, 5.441, 14.062], [8.545, 7.534, 8.247], [7.679, 5.53, 21.933], [7.01, 9.845, 19.414], [2.427, 6.649, 22.229], [3.769, 1.933, 14.663], [2.318, 6.805, 19.923], [9.429, 1.398, 22.231], [8.601, 3.807, 17.626], [7.677, 8.056, 21.741], [6.848, 8.485, 14.978], [4.177, 4.066, 23.329], [4.169, 2.809, 21.746], [5.927, 8.022, 23.692], [2.427, 1.4, 22.231], [1.398, 0.175, 14.796], [5.929, 6.648, 22.224], [4.176, 9.315, 23.327], [2.43, 5.215, 23.759], [9.46, 1.63, 15.586], [9.563, 5.948, 12.794], [0.674, 8.056, 21.743], [7.654, 7.759, 19.478], [2.698, 0.21, 18.546], [4.222, 2.947, 19.675], [5.93, 5.214, 23.753], [0.675, 2.806, 21.748], [7.832, 5.696, 18.887], [5.277, 8.372, 16.671], [5.928, 1.398, 22.229], [9.428, 2.771, 23.701], [2.425, 8.023, 23.699], [5.927, 10.462, 23.756], [2.428, 10.464, 23.757], [4.177, 0.283, 21.937], [7.677, 2.806, 21.745], [7.383, 1.724, 18.484], [0.332, 0.261, 16.412], [7.643, 3.514, 19.445], [0.828, 2.911, 19.42], [4.024, 7.921, 19.666], [4.102, 7.084, 17.79], [2.423, 9.353, 19.992], [0.677, 9.311, 23.328], [7.678, 9.31, 23.326], [9.428, 10.461, 23.757], [9.72, 4.154, 19.955], [9.033, 10.438, 17.42], [5.849, 7.127, 20.135], [7.913, 9.999, 15.703], [9.63, 6.821, 20.068], [7.678, 0.281, 21.939], [9.85, 3.536, 16.084], [3.276, 0.044, 14.487], [9.427, 8.019, 23.695], [0.718, 8.235, 19.565], [2.58, 4.027, 19.163], [7.679, 4.064, 23.326], [5.77, 4.082, 19.403], [9.426, 5.213, 23.755], [4.894, 7.074, 14.995], [0.678, 4.063, 23.332], [2.391, 1.577, 20.076], [5.926, 2.774, 23.697], [0.52, 4.314, 17.7], [0.678, 0.28, 21.938], [0.68, 5.528, 21.939], [2.426, 2.773, 23.703], [9.429, 6.647, 22.226], [4.169, 8.058, 21.743], [9.608, 1.576, 20.022], [4.176, 5.532, 21.938], [4.211, 1.609, 18.092], [0.28, 6.924, 17.839], [4.532, 9.565, 18.566], [3.084, 6.54, 13.689], [9.607, 5.434, 18.67], [8.621, 0.272, 19.143], [1.123, 1.565, 17.804], [5.88, 7.614, 12.6], [3.568, 9.381, 12.898], [8.646, 1.967, 13.46], [1.341, 7.219, 12.622], [9.628, 5.784, 15.458], [9.814, 8.941, 15.571], [5.605, 1.46, 20.192], [3.754, 9.583, 16.069], [1.754, 7.032, 15.556], [5.859, 0.597, 18.502], [7.036, 7.963, 17.605], [9.457, 9.222, 19.715], [1.226, 9.446, 17.764], [2.77, 3.427, 14.586], [8.702, 3.81, 14.283], [1.087, 3.281, 15.122], [2.474, 5.61, 17.487], [0.111, 7.347, 16.009]]}, "structure_after_r2SCAN": {"cell_angstrom": [10.5, 10.5, 29.0], "elements": "O O O O Si O O Si Si Si O O Si O O O O Si Si O O O O O Si Si O Si O O O O O Si Si Si O Si Si Si Si O O O O O O Si O O O O O O O O O O Si Si Si O O Si O O Si O O O Si O O O Hf O O Hf O O O Hf O O Hf O Hf Hf O O O O Hf Hf Hf O O O Hf Hf O O O O O O O Hf Hf Hf Hf O O Hf Hf O O O O Hf O O Hf Hf O Hf O Hf O O O Hf O O O O O O Hf O O O O O O Y Ti Ti O O O Ti O O O O O O Ti O O O Ti O O Y Ti", "tags": "01001011111001110110111010011010100000000111001001101010000100000110111021211212122221222112111221122222221111111222111112112112121212122222121111111111111111111111111", "positions_angstrom": [[6.782, 2.084, 7.48], [7.958, 0.428, 13.932], [2.41, 1.189, 8.278], [6.141, 0.869, 5.241], [0.105, 6.78, 11.684], [6.708, 7.78, 6.509], [6.434, 10.288, 16.59], [6.134, 1.599, 11.429], [10.144, 4.822, 9.711], [5.525, 6.977, 10.933], [3.148, 4.334, 12.932], [4.824, 8.987, 5.362], [7.979, 6.825, 6.927], [5.171, 2.813, 11.965], [4.948, 6.153, 9.594], [0.671, 5.627, 10.681], [10.348, 5.186, 8.163], [2.421, 0.42, 9.716], [8.445, 7.048, 9.811], [9.706, 1.882, 7.883], [1.453, 1.286, 10.667], [6.993, 7.361, 10.347], [8.658, 5.428, 9.993], [5.014, 4.557, 7.678], [4.472, 9.698, 11.584], [10.426, 5.354, 6.547], [1.465, 5.712, 6.095], [10.491, 1.888, 10.915], [2.057, 9.386, 9.351], [2.702, 5.34, 8.373], [10.281, 3.298, 10.182], [10.083, 3.88, 5.991], [7.562, 2.143, 12.001], [9.359, 0.531, 8.717], [7.016, 2.098, 5.868], [4.957, 0.007, 5.969], [5.346, 5.989, 5.419], [6.513, 0.741, 8.338], [1.21, 9.049, 8.001], [5.143, 7.518, 6.029], [9.977, 2.309, 6.337], [9.623, 7.719, 10.752], [5.7, 0.165, 12.112], [10.25, 1.918, 12.515], [9.336, 6.486, 6.052], [7.905, 10.429, 8.356], [3.728, 0.294, 10.643], [2.366, 6.455, 7.246], [0.948, 1.643, 6.002], [4.564, 8.328, 10.748], [6.162, 1.31, 9.83], [7.331, 5.355, 7.116], [7.309, 5.903, 14.146], [8.602, 1.874, 5.528], [3.774, 3.889, 10.206], [1.222, 7.476, 7.791], [6.362, 3.542, 5.468], [3.753, 7.246, 6.892], [2.174, 0.802, 6.682], [6.334, 7.195, 14.012], [5.979, 4.816, 6.397], [10.334, 9.829, 8.276], [5.356, 10.391, 7.567], [4.13, 4.898, 8.994], [1.809, 9.721, 6.654], [3.689, 4.494, 15.914], [4.266, 4.131, 11.74], [3.577, 0.885, 5.861], [9.426, 0.847, 10.282], [4.898, 5.65, 11.932], [8.84, 5.435, 14.046], [8.545, 7.534, 8.247], [7.902, 5.33, 21.79], [7.252, 9.682, 19.291], [2.65, 6.449, 22.087], [3.953, 1.912, 14.53], [2.546, 6.614, 19.799], [9.652, 1.197, 22.088], [8.804, 3.696, 17.504], [7.9, 7.856, 21.598], [7.009, 8.378, 14.894], [4.4, 3.865, 23.187], [4.392, 2.608, 21.604], [6.151, 7.821, 23.55], [2.65, 1.2, 22.088], [1.598, 0.14, 14.672], [6.152, 6.447, 22.082], [4.4, 9.114, 23.184], [2.653, 5.015, 23.616], [9.69, 1.572, 15.46], [9.603, 6.054, 12.797], [0.898, 7.855, 21.6], [7.859, 7.576, 19.342], [2.952, -0.025, 18.265], [4.403, 2.743, 19.535], [6.154, 5.013, 23.61], [0.899, 2.606, 21.605], [8.035, 5.526, 18.798], [5.438, 8.306, 16.609], [6.152, 1.198, 22.086], [9.652, 2.57, 23.558], [2.648, 7.822, 23.556], [6.151, 10.262, 23.613], [2.652, 10.264, 23.614], [4.4, 0.083, 21.794], [7.9, 2.605, 21.602], [7.624, 1.584, 18.406], [0.497, 0.137, 16.276], [7.821, 3.408, 19.316], [1.048, 2.676, 19.304], [4.25, 7.757, 19.544], [4.246, 7.006, 17.66], [2.638, 9.161, 19.753], [0.901, 9.111, 23.185], [7.902, 9.11, 23.183], [9.652, 10.26, 23.615], [9.91, 3.945, 19.852], [9.196, 10.328, 17.253], [6.066, 6.947, 20.006], [8.086, 9.896, 15.552], [9.864, 6.622, 19.934], [7.902, 0.081, 21.796], [10.05, 3.467, 15.946], [3.471, 0.044, 14.518], [9.65, 7.819, 23.553], [0.932, 8.049, 19.402], [2.758, 3.85, 19.145], [7.903, 3.864, 23.183], [5.939, 3.913, 19.311], [9.65, 5.013, 23.612], [4.94, 7.106, 14.884], [0.902, 3.862, 23.189], [2.628, 1.356, 19.912], [6.15, 2.573, 23.554], [0.721, 4.106, 17.634], [0.902, 0.079, 21.795], [0.903, 5.328, 21.796], [2.65, 2.572, 23.56], [9.653, 6.447, 22.083], [4.392, 7.858, 21.6], [9.891, 1.333, 19.897], [4.4, 5.332, 21.795], [4.455, 1.441, 17.947], [0.552, 6.718, 17.712], [4.832, 9.406, 18.511], [3.18, 6.88, 13.355], [9.837, 5.225, 18.566], [8.847, 0.1, 19.005], [1.374, 1.377, 17.64], [6.001, 7.621, 12.536], [3.687, 9.257, 12.973], [8.69, 1.968, 13.396], [1.35, 7.404, 12.45], [9.739, 5.764, 15.416], [9.995, 8.828, 15.41], [5.811, 1.273, 20.065], [3.786, 9.687, 16.234], [1.931, 6.891, 15.288], [6.093, 0.46, 18.4], [7.134, 7.776, 17.502], [9.66, 9.002, 19.496], [1.348, 9.241, 17.567], [3.043, 3.481, 14.647], [8.832, 3.794, 14.2], [1.307, 3.401, 15.034], [2.664, 5.436, 17.536], [0.35, 7.27, 15.905]]}, "run_times": ["melt and quench of 2 cells with the learned potential PET-MAD, 64 runs (167 atoms): 3,027 to 7,310 s each on 4 vCPUs (AMD EPYC, Intel Xeon).", "r²SCAN relaxation, 128 runs (167 atoms): 113 to 884 s each on 16 vCPUs (AMD EPYC, Intel Xeon).", "HSE06 single point, 4 runs (167 atoms): 478 to 940 s each on 16 vCPUs (AMD EPYC, Intel Xeon)."]}